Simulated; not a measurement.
{"formula": "BaNbO2N", "space_group": "P4/mmm", "property": "Bader charges", "method": {"name": "r²SCAN, with Bader's analysis of the density", "program": "our DFT code", "known_error": "In our tests on over 100 crystals, our DFT code's and VASP's mean charges of an element differed by 0.01 e in the median, and by about 0.3 e at most, in perchlorates, where our DFT code's match a calculation with all the electrons."}, "notes": ["A Bader charge is not an oxidation state: in a salt it's usually smaller, and in an alloy it also counts how the atoms share the space.", "Our own script averages the atoms' charges, and gives any maximum of the density on a bond between two like atoms of a non-metal or metalloid to those atoms."], "caution": "The crystal's structure or ground state is in some doubt; see the notes after the results.", "values": {"mean_charges_e": {"Ba": 1.54, "Nb": 2.66, "O": -1.32, "N": -1.57}, "mean_basin_volumes_Å3": {"Ba": 21.1, "Nb": 9.4, "O": 12.5, "N": 14.0}}, "structure": {"cell": {"a": 4.117, "c": 4.098}, "sites": [["Ba", "1a", 0, 0, 0], ["Nb", "1d", 0.5, 0.5, 0.5], ["O", "2e", 0, 0.5, 0.5], ["N", "1c", 0.5, 0.5, 0]], "relaxed_in": "r²SCAN", "starting_structure": "a calculated one from the Materials Project"}, "ground_state": {"method": "r²SCAN", "program": "our DFT code", "energy_above_hull_meV_per_atom": 88, "magnetic_order": "none"}, "notes_on_the_results": {"notes": ["The remaining notes are on the crystal's structure and ground state.", "The crystal lies 88 meV per atom above another structure of this formula, one from our own calculations in space group Pmc2_1.", "In r²SCAN, a gap as narrow as this crystal's is often half the real one, or less."]}, "run_times": {"this_property": ["Our DFT code, r²SCAN single point with Bader charges (5 atoms, 588 k-points): 7 s on 4 vCPUs (AMD EPYC)."]}}